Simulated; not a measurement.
{"formula": "NaAgMnBr4", "space_group": "Imma", "property": "relaxed structure and formation energy", "method": {"name": "r²SCAN+U+rVV10 (U = 1.7 eV on Mn)", "program": "dft", "known_error": "On oxides and halides with a U in our tests, it missed measured formation enthalpies by 0.03 eV per atom and volumes by 2% on average. Its competing phases and elements may have used any of our builds. Put on one zero, their energies agreed within 0.13 meV per atom in nine of ten, but about one magnetic run in fifty ended in another state."}, "notes": ["A learned potential took the relaxation's first steps, and DFT finished it. No distortion of lower symmetry was looked for, except any that an order of spins or orbitals brings, so the crystal may be unstable against one.", "The hull is built from a list of measured and predicted phases of these elements, in the same method. Most of those were relaxed by a learned potential and then loosely by DFT, which in a few left the potential's cell as it was.", "The energies of the metals with a U, and of O₂, F₂ and Cl₂, each have a shift that is fitted to measured formation enthalpies.", "A label such as Br1 counts that element's sites, in the structure's order.", "The formation energy is relative to bcc Na, fcc Ag, Mn's fitted energy and solid Br₂.", "Our list of phases has no other structure of this formula, so none was compared.", "Its gap is called direct or indirect in the zone of the magnetic cell, which is twice as large as the crystal's primitive cell and folds its bands.", "In our tests on five chlorides and bromides, the gap in r²SCAN with a U was up to 1.5 eV too narrow.", "r²SCAN+U+rVV10 can choose the wrong magnetic order, or give one to a crystal that really has none."], "structure": {"cell": {"a": 8.194, "b": 8.202, "c": 11.54}, "sites": [["Na", "4c", 0.25, 0.25, 0.25], ["Ag", "4a", 0, 0, 0], ["Mn", "4e", 0, 0.25, 0.6263], ["Br", "8h", 0, -0.0007, 0.7529], ["Br", "8i", 0.2457, 0.25, 0.9979]], "relaxed_in": "r²SCAN+U+rVV10 (U = 1.7 eV on Mn)", "before_relaxation": {"source": "a calculated one from the Alexandria database", "space_group": "Imma", "cell": {"a": 8.305, "b": 8.349, "c": 11.679}, "sites": [["Na", "4c", 0.25, 0.25, 0.25], ["Ag", "4a", 0, 0, 0], ["Mn", "4e", 0, 0.25, 0.6274], ["Br", "8h", 0, 0.0036, 0.7524], ["Br", "8i", 0.2491, 0.25, 0.9952]]}}, "values": {"formation_energy_eV_per_atom": -1.129, "energy_above_hull_meV_per_atom": 49, "band_gap_eV": 2.75, "gap_is_direct": true, "least_direct_gap_eV": 2.75, "density_g_per_cm3": 4.33, "volume_Å3_per_atom": 27.7, "magnetic_order": "antiferromagnetic", "kind_of_order_is_decided_in_this_method": true, "net_moment_μB_per_formula_unit": 0.0, "dimensions_of_bonding": 3, "is_polar": false, "nearest_neighbours_Å": {"Mn–Br": 2.52, "Ag–Br": 2.85, "Na–Br": 2.89}, "neighbours": {"Na": "6 Br (4 at 2.89 and 2 at 2.91 Å) [NaBr₆ octahedron]", "Ag": "6 Br (2 at 2.85 and 4 at 2.87 Å) [AgBr₆ octahedron]", "Mn": "4 Br (2 at 2.52 and 2 at 2.53 Å) [MnBr₄ tetrahedron]", "Br1": "1 Mn at 2.52 Å, 1 Ag at 2.85 Å and 2 Na at 2.89 Å", "Br2": "1 Mn at 2.53 Å, 2 Ag at 2.87 Å and 1 Na at 2.91 Å"}, "lowest_mixture_of_other_formulas": [{"formula": "MnBr2", "space_group": "P-3m1", "share_of_atoms": 0.429, "formation_energy_eV_per_atom": -1.259, "structure_is_from": "the Materials Project"}, {"formula": "AgBr", "space_group": "Fm-3m", "share_of_atoms": 0.286, "formation_energy_eV_per_atom": -0.436, "structure_is_from": "the Materials Project"}, {"formula": "NaBr", "space_group": "Fm-3m", "share_of_atoms": 0.286, "formation_energy_eV_per_atom": -1.8, "structure_is_from": "the Materials Project"}], "energy_above_that_mixture_meV_per_atom": 49}, "notes_on_the_results": {"notes": ["Through its 6 Br, Na shares edges with 2 Na and 4 Ag, and corners with 6 Mn. Through its 6 Br, Ag shares edges with 4 Na and 2 Ag, and corners with 6 Mn. Through its 4 Br, Mn shares corners with 6 Na and 6 Ag.", "Occupations of the d shells' natural orbitals, out of 1 for each spin, with U = 1.7 eV on Mn: Mn, majority 1.00 × 5 and minority 0.07 × 3, 0.03 × 2."]}, "run_times": {"relaxation_and_ground_state": ["The learned potential PET-OMat, first guess at the structure, which DFT may not use (14 atoms): 9 s on 4 vCPUs (AMD EPYC).", "r²SCAN+U+rVV10 single point, 4 runs (14 atoms, spin-polarised): from 24 s (3×3×3 k-mesh) to 32 s (32 k-points, light settings) on 4 vCPUs (Intel Xeon), summing to 1.9 min.", "r²SCAN+U+rVV10 single point, 10 runs (spin-polarised): from 11 s (28 atoms, 16 k-points, light settings) to 42 s (28 atoms, 64 k-points) on 16 vCPUs, summing to 3.8 min.", "r²SCAN+U+rVV10 relaxation (14 atoms, 3×3×3 k-mesh, spin-polarised, 5 steps): 24 s on 16 vCPUs (Intel Xeon).", "r²SCAN+U+rVV10 single point with band energies, 2 runs (28 atoms, 64 k-points, spin-polarised): 44 s (bands at 4 k-points) and 57 s (bands at 47 k-points) on 16 vCPUs.", "Together these used 1.7 vCPU-hours."]}}